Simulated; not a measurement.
{"formula": "Ca2PdCu3P4", "space_group": "P-4m2", "property": "electric field gradients and quadrupole couplings", "method": {"name": "r²SCAN", "program": "dft", "known_error": "In our tests on 74 crystals, 83 quadrupole couplings of various elements lay typically 10% from the measured ones, and within 25% four times in five, though small ones can be far off."}, "notes": ["The gradients are for atoms at rest. Vzz is the tensor's principal value of largest size. A coupling is the size of eQVzz/h, for the isotope's tabulated quadrupole moment Q (Stone, IAEA, INDC(NDS)-0833, 2021). A site's number counts its element's sites in the structure's order."], "caution": "Some of these results are doubtful; see the notes after them.", "values": {"sites": {"Ca": {"Vzz_1e21_V_per_m2": 0.32, "asymmetry": 0.84, "isotope": "43Ca", "quadrupole_coupling_size_MHz": 0.314, "highest_NQR_line_MHz": 0.062}, "Pd": {"Vzz_1e21_V_per_m2": null}, "Cu1": {"Vzz_1e21_V_per_m2": 0.95, "asymmetry": 0.0, "Vzz_axis": "along c", "isotope": "63Cu", "quadrupole_coupling_size_MHz": 5.03, "highest_NQR_line_MHz": 2.52}, "Cu2": {"Vzz_1e21_V_per_m2": -2.08, "asymmetry": 0.24, "Vzz_axis": "along c (towards a neighbouring P)", "isotope": "63Cu", "quadrupole_coupling_size_MHz": 11.0, "highest_NQR_line_MHz": 5.57}, "P1": {"Vzz_1e21_V_per_m2": -7.76, "asymmetry": 0.0}, "P2": {"Vzz_1e21_V_per_m2": -7.25, "asymmetry": 0.0}, "P3": {"Vzz_1e21_V_per_m2": 1.12, "asymmetry": 0.16}}}, "structure": {"cell": {"a": 4.095, "c": 9.601}, "sites": [["Ca", "2g", 0, 0.5, 0.2542], ["Pd", "1a", 0, 0, 0], ["Cu", "1b", 0.5, 0.5, 0], ["Cu", "2g", 0, 0.5, 0.6235], ["P", "1c", 0.5, 0.5, 0.5], ["P", "1d", 0, 0, 0.5], ["P", "2g", 0, 0.5, 0.862]], "relaxed_in": "r²SCAN", "starting_structure": "a calculated one from the Alexandria database"}, "ground_state": {"method": "r²SCAN", "program": "dft", "energy_above_hull_meV_per_atom": 95, "magnetic_order": "none"}, "notes_on_the_results": {"notes": ["In 10²¹ V/m², Vzz comes out as +2.38 (asymmetry 0.00) at Pd. That isn't given as a value, since it's what is left of large parts that cancel, on which our codes have disagreed.", "By Löwdin's projections, Cu1's d orbitals hold 9.72 electrons, and dxy + dx²−y² − (dxz + dyz)/2 − dz² is +0.02, with z along the axis of Vzz; Cu2's d orbitals hold 9.65 electrons, and dxy + dx²−y² − (dxz + dyz)/2 − dz² is 0.00, with z along the axis of Vzz. These counts move charge from anions to cations, so they compare only between sites with like neighbours, and to about 0.03 electron. A positive imbalance makes Vzz more positive, but uneven p orbitals, which aren't counted, often outweigh it.", "At Ca, P1, P2 and P3, a coarser mesh of k-points may change the gradient by up to a quarter, or by 0.04 × 10²¹ V/m² where it is small.", "Where the asymmetry is near 1, Vzz's sign and axis say little."]}, "run_times": {"this_property": ["r²SCAN single point with electric field gradients (10 atoms, 2,352 k-points): 24 s on 16 vCPUs (AMD EPYC).", "r²SCAN single point with electric field gradients (10 atoms, 1,152 k-points): 52 s on 4 vCPUs (AMD EPYC).", "r²SCAN single point (10 atoms, 576 k-points): 31 s on 4 vCPUs (AMD EPYC).", "Together these used 12 vCPU-minutes."]}}